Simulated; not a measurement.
{"formula": "InMo3Te3", "space_group": "P6_3/m", "property": "relaxed structure and formation energy", "method": {"name": "r²SCAN+rVV10", "program": "dft", "known_error": "On compounds with a large volume per atom in our tests, it missed measured formation enthalpies by 0.06 eV per atom and volumes by 1.7% on average. Its competing phases and elements may have used any of our builds. Put on one zero, their energies agreed within 0.13 meV per atom in nine of ten, but about one magnetic run in fifty ended in another state."}, "notes": ["A learned potential took the relaxation's first steps, and DFT finished it. No distortion of lower symmetry was looked for, except any that an order of spins or orbitals brings, so the crystal may be unstable against one.", "The values with spin–orbit coupling rest on a further run, with no atom moved. All the others leave it out.", "The hull is built from a list of measured and predicted phases of these elements, in the same method. Most of those were relaxed by a learned potential and then loosely by DFT, which in a few left the potential's cell as it was.", "In our tests the cohesive energies of 22 transition metals missed by 0.4 eV per atom on average, and a compound carries its elements' errors in proportion.", "The states at the Fermi level are averaged over about 0.1 eV.", "The formation energy is relative to fcc In, bcc Mo and trigonal Te.", "Our list of phases has no other structure of this formula, so none was compared."], "structure": {"cell": {"a": 9.456, "c": 4.581}, "sites": [["In", "2c", "1/3", "2/3", 0.25], ["Mo", "6h", 0.03, 0.1736, 0.25], ["Te", "6h", 0.373, 0.3073, 0.25]], "relaxed_in": "r²SCAN+rVV10", "before_relaxation": {"source": "a calculated one from the Materials Project", "space_group": "P6_3/m", "cell": {"a": 9.603, "c": 4.593}, "sites": [["In", "2c", "1/3", "2/3", 0.25], ["Mo", "6h", 0.0287, 0.1711, 0.25], ["Te", "6h", 0.3677, 0.305, 0.25]]}}, "values": {"formation_energy_eV_per_atom": -0.28, "energy_above_hull_meV_per_atom": 0, "cohesive_energy_eV_per_atom": 4.3, "band_gap_eV": 0.0, "states_at_fermi_level_per_eV_per_atom": 0.06, "unenhanced_sommerfeld_coefficient_mJ_per_K2_per_mol_of_atoms": 0.15, "density_g_per_cm3": 7.35, "volume_Å3_per_atom": 25.34, "magnetic_order": "none", "formation_energy_with_spin_orbit_eV_per_atom": -0.27, "band_gap_with_spin_orbit_eV": 0.0, "states_at_fermi_level_with_spin_orbit_per_eV_per_atom": 0.06, "dimensions_of_bonding": 3, "is_polar": false, "nearest_neighbours_Å": {"Mo–Mo": 2.63, "Mo–Te": 2.82, "In–Te": 3.51}, "neighbours": {"In": "9 Te (6 at 3.51 and 3 at 3.60 Å)", "Mo": "6 Mo (2 at 2.63 and 4 at 2.75 Å) and 4 Te (1 at 2.82, 1 at 2.83 and 2 at 2.88 Å)", "Te": "4 Mo (1 at 2.82, 1 at 2.83 and 2 at 2.88 Å) and 3 In (2 at 3.51 and 1 at 3.60 Å)"}, "lowest_mixture_of_other_formulas": [{"formula": "Mo3Te4", "space_group": "R-3", "share_of_atoms": 0.5, "formation_energy_eV_per_atom": -0.291, "structure_is_from": "the Materials Project"}, {"formula": "InTe", "space_group": "R3m", "share_of_atoms": 0.286, "formation_energy_eV_per_atom": -0.439, "structure_is_by_analogy": true}, {"formula": "Mo", "share_of_atoms": 0.214}], "energy_above_that_mixture_meV_per_atom": -9}, "measured": ["Measured: band gap 0 eV (a metal, no gap)."], "notes_on_the_results": {"notes": ["Through its 9 Te, In shares faces with 2 In and 3 Mo, edges with 6 In and 6 Mo, and corners with 15 Mo. Through its 4 Te, Mo shares a face with 1 In, edges with 2 In and 4 Mo, and corners with 5 In and 4 Mo (Mo–Te–Mo 56 to 106°).", "The relaxed crystal is itself among the listed phases, one from the Materials Project, and the Materials Project or the COD lists a sample in its space group.", "No lower state came from starting with parallel spins.", "It has no gap, as the valence and conduction bands overlap, by at least 0.21 eV.", "With spin–orbit coupling it has no gap, as the valence and conduction bands overlap by at least 0.21 eV. Without it there is none, as they overlap by at least 0.21 eV. The two overlaps come from different k-points, so a change in them needn't all be the coupling's."]}, "run_times": {"relaxation_and_ground_state": ["r²SCAN+rVV10 single point, 4 runs (14 atoms): from 12 s (128 k-points, light settings) to 23 s (128 k-points, spin-polarised, light settings) on 4 vCPUs (Intel Xeon), summing to 73 s.", "r²SCAN+rVV10 single point (14 atoms, 128 k-points): 4 s on 16 vCPUs (AMD EPYC).", "r²SCAN+rVV10 relaxation (14 atoms, 63 k-points, 6 steps): 18 s on 4 vCPUs (AMD EPYC).", "r²SCAN+rVV10 relaxation (14 atoms, 297 k-points, 2 steps): 19 s on 16 vCPUs (AMD EPYC).", "r²SCAN+rVV10 single point with band energies (14 atoms, 112 k-points, bands at 58 k-points): 53 s on 4 vCPUs (Intel Xeon Platinum 8259CL).", "r²SCAN+rVV10 single point with band energies, 2 runs (14 atoms, 112 k-points): 5 s (bands at 17 k-points) and 19 s (bands at 283 k-points) on 16 vCPUs (AMD EPYC).", "r²SCAN+rVV10 single point with density of states (14 atoms, 63 k-points, 504-point k-mesh for the density of states): 26 s on 4 vCPUs (Intel Xeon 6975P-C).", "r²SCAN+rVV10+SOC single point with density of states (14 atoms, 63 k-points, 504-point k-mesh for the density of states): 43 s on 16 vCPUs (AMD EPYC).", "r²SCAN+rVV10+SOC single point with band energies (14 atoms, 63 k-points, bands at 9 k-points): 14 s on 16 vCPUs (AMD EPYC).", "Together these used 39 vCPU-minutes."]}}